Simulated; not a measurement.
{"step": "Ru(PF3)* → Ru* + PF3*", "face": "CsCl-type RuSi(110)", "about": "Part of a network of reactions for the thermal atomic layer deposition of RuSi on itself. The slab was cut from the crystal at rev-vdW-DF2's lattice (a = 2.931 Å), and is 6.3 Å thick, with its lowest 50% of atoms held and Ru and Si outermost. In rev-vdW-DF2 it had the lowest surface energy of 8 endings of 5 low-index faces that aren't polar, each in its smallest cell, at chemical potentials midway between those of the film's equilibria with its two neighbouring solids. In rev-vdW-DF2's tests of this slab with Cl, CO and an adatom, a finer k-mesh than the energies' moved an energy of adsorption by up to 0.03 eV (1.5%), a wider cell (where the site was the same) by 0.02 eV (1.1%), and more held layers by 0.04 eV (2.2%), where the percentages are of those energies' mean size. The film is taken to be this form of the crystal, though it may grow in another, or be amorphous.", "method": "Plane-wave PAW DFT in our DFT code. rev-vdW-DF2 made the structures and vibrations, from starts that learned potentials proposed, and r²SCAN+rVV10, optB88-vdW and RPBE are single points on those structures. optB88-vdW is close kin to rev-vdW-DF2, so their agreement shows little, and RPBE has no dispersion, so it binds large fragments too weakly. A star marks what is adsorbed. Each fragment is alone in its cell on a clean face, where a film that grows is crowded and rough. Energies are electronic, with no zero-point energy unless they say so. The slab is Ru32Si32, with its lowest 32 atoms held, in a cell of 0.97 nm² by 25 Å, with a dipole correction. Its k-mesh is 2×2 shifted for structures and 3×3 for energies, which are extrapolated from a Gaussian smearing of 0.2 eV. Each energy had a search for lower electronic states. rev-vdW-DF2's also tested for a magnet, and the other methods have spin only where it found one. Wavenumbers are with the slab held still, so by the reduced mass the stretch of a bond to one of its atoms is too low, by up to about half where that atom is much the lighter. Reactants and products are each at their lowest found, and apart, from runs that aren't among those timed here. Atoms count as bonded within 1.22 times the sum of their covalent radii plus 0.1 Å, and hollows of different stacking aren't told apart.", "search": "The learned potential PET-MAD began 18 scans and 40 guesses with the bonds half made, and refined the lowest, which it also tried at 24 other places. Another learned potential climbed from 32 copies of the lowest tops. DFT tried 2 of the lowest paths, and a lower one may exist. Moves between sites and conformers are taken to be faster than the step. One calculator jumped between all these structures, which is the likely cause of any warning on its trajectory's energy.", "known_errors": ["Against 15 barriers of small molecules on Ru, Rh, Ir and NiAl, derived from measurements (three are those of functionals that match molecular beams, one of them RPBE), the mean absolute error was 0.41 eV (46% of the mean size) in rev-vdW-DF2, 0.50 (55%) in r²SCAN+rVV10, 0.35 (39%) in optB88-vdW and 0.16 (18%) in RPBE. On average rev-vdW-DF2 put the 7 from the gas 0.56 eV (77%) too low, the 5 splittings on the surface 0.29 eV (31%) too low and the 3 recombinations 0.28 eV (22%) too high. In rev-vdW-DF2, 29 differences between them of over 0.2 eV (0.87 on average) were 58% off, and 86% had the right sign. So rev-vdW-DF2 missed our pass mark (0.2 eV and 25%, with differences under 50% off and 85% right in sign). RPBE met it. Trends between faces are barely tested. No measured case had a halogen, a precursor or a large ligand, or was on Mo or a silicide.", "In all 26 whole reactions that were checked against tabulated enthalpies (of metal halides, carbonyls and RuO₄), all four methods put the way from the gaseous precursor to the film too far uphill, by a mean 1.6 to 1.9 eV a molecule (47% to 57% of the mean size). Their spread doesn't show this error, and how it's shared among the steps is unknown.", "A random 162 steps were searched again on PET-MAD alone, about three times as hard and from another seed. In rev-vdW-DF2 its top was over 0.1 eV lower (about 14% of a typical barrier) in 24, and that much higher in 11. Only 10 of the lower ones were converged saddles that lead to the products, and those were at most 0.5 eV lower.", "As a test of the program alone, VASP made r²SCAN+rVV10 single points on the same structures for 1099 steps of smaller fragments without spin. Its barriers differed from our DFT code's by a mean 0.004 eV (0.6% of their mean size), and by at most 0.03."], "outcome": "The top is a saddle that was converged on DFT's forces, with a negative curvature along its mode. DFT relaxations from its two sides gave the structures before and after it. Those could stop at 0.05 eV/Å, so either may be a shelf and no true minimum.", "top_above_the_reactants_eV": {"rev-vdW-DF2": 1.0, "r²SCAN+rVV10": 0.88, "optB88-vdW": 0.91, "RPBE": 1.32, "range": "0.44 eV, 43% of their mean size (0.12 eV without RPBE)"}, "reaction_energy_eV": {"rev-vdW-DF2": 0.12, "r²SCAN+rVV10": -0.06, "optB88-vdW": 0.14, "RPBE": 0.18, "range": "0.24 eV, 192% of their mean size (0.20 eV without RPBE)", "signs": "differ"}, "rates": {"about": "By transition-state theory, at kT/h over the highest in free energy of the top and the two sides, with no tunnelling, diffusion or count of equivalent paths. Where two fragments meet, a constant is per site, and is to be multiplied by both coverages. The adsorbate's atoms vibrate harmonically on a rigid slab, with imaginary modes and those under 50 cm⁻¹ raised to that, which understates the entropy of what is loosely bound.", "°C": [200, 300, 400], "forward": {"rev-vdW-DF2_zero_point_change_to_the_top_eV": 0.01, "rev-vdW-DF2_prefactor_over_the_top_at_300_°C_per_s": "1.0e+12", "log10_rate_constant_per_s": {"rev-vdW-DF2": [1.3, 3.2, 4.5], "r²SCAN+rVV10": [2.6, 4.2, 5.4], "optB88-vdW": [2.2, 3.9, 5.1], "RPBE": [-2.2, 0.3, 2.0], "range": [4.8, 3.9, 3.4], "range_without_RPBE": [1.3, 1.0, 0.9]}}, "backward": {"rev-vdW-DF2_zero_point_change_to_the_top_eV": 0.0, "rev-vdW-DF2_prefactor_over_the_top_at_300_°C_per_s": "1.1e+12", "log10_rate_constant_per_s": {"rev-vdW-DF2": [2.6, 4.2, 5.4], "r²SCAN+rVV10": [2.0, 3.7, 4.9], "optB88-vdW": [3.8, 5.2, 6.2], "RPBE": [-0.2, 1.9, 3.4], "range": [4.0, 3.3, 2.8], "range_without_RPBE": [1.8, 1.5, 1.3]}}}, "in_rev-vdW-DF2": {"apart": {"Ru(PF3)*": "Ru to 2 Ru and 2 Si", "Ru*": "Ru to 2 Ru and 2 Si", "PF3*": "P to 1 Ru"}, "along_the_path": {"before": {"eV_against_the_top_on_the_structures_mesh": -0.83, "parting_Ru1–P3_Å": 2.72, "bonded": "Ru to 2 Ru and 2 Si; P to 1 Ru"}, "top": {"eV_against_the_top_on_the_structures_mesh": 0.0, "parting_Ru1–P3_Å": 3.15, "bonded": "Ru to 3 Ru and 2 Si; P to 1 Ru"}, "after": {"eV_against_the_top_on_the_structures_mesh": -0.32, "parting_Ru1–P3_Å": 3.58, "bonded": "Ru to 3 Ru and 4 Si; P to 1 Ru"}}, "at_the_top": {"bonds_to_the_slab_Å": {"Ru1–Si(s)": [2.18, 2.18], "Ru1–Ru(s)": [2.34, 2.93, 3.0], "P3–Ru(s)": [2.19]}, "own_bonds_Å": {"F2–P3": 1.58, "P3–F4": 1.58, "P3–F5": 1.58}, "bader_charge_e": -0.91, "bader_charges_e": {"Ru1": -0.87, "F2": -0.8, "P3": 2.36, "F4": -0.8, "F5": -0.8}, "work_function_eV": {"clean": 5.14, "with_it": 5.37}, "d_band_centre_of_the_bonded_atoms_when_clean_eV": -1.43, "largest_move_of_a_slab_atom_Å": 1.24, "wavenumbers_cm-1": "26 40 41 58 192 199 204 241 251 339 363 494 812 820 826", "structure_Å": "Ru1 0.00 0.00 0.68; F2 -3.15 2.23 3.34; P3 -1.97 1.40 2.69; F4 -2.18 0.08 3.54; F5 -0.80 2.03 3.54; Ru(s) 0.61 -0.43 -2.15; Si(s) -0.40 -2.08 0.16; Si(s) 1.83 1.07 0.16; Ru(s) -1.90 1.35 0.50; Ru(s) 2.34 -1.66 -0.19"}}, "doubts": ["Some of these results are doubtful; see the notes after them."], "notes_on_the_results": {"doubts": ["On a rigid slab the saddle has no imaginary mode, so its lowest one is left out of the rates.", "The top moves an atom of the slab by 1.24 Å, so it doesn't simply lie on the face as that was cut."]}, "run_times": ["a search for a fragment's poses with the learned potential PET-MAD (69 atoms): 440 s on 16 vCPUs (AMD EPYC).", "a search for a step's saddles with the learned potential PET-MAD (69 atoms): 706 s on 16 vCPUs (AMD EPYC).", "rev-vdW-DF2 search for a saddle and its ends in our DFT code, with the learned potential PET-MAD choosing the steps (69 atoms): 647 s on 16 vCPUs (Intel Xeon).", "rev-vdW-DF2 relaxation of a slab in our DFT code (64 atoms): 22 s on 16 vCPUs (AMD EPYC).", "rev-vdW-DF2 single point on a slab in our DFT code, with a search for lower electronic states, 3 runs (64 to 69 atoms): 13 to 403 s each on 16 vCPUs (AMD EPYC, Intel Xeon).", "r²SCAN+rVV10 single point on a slab in our DFT code, with a search for lower electronic states, 2 runs (64 to 69 atoms): 79 to 196 s each on 16 vCPUs (AMD EPYC, Intel Xeon).", "optB88-vdW single point on a slab in our DFT code, with a search for lower electronic states, 2 runs (64 to 69 atoms): 22 to 31 s each on 16 vCPUs (AMD EPYC).", "RPBE single point on a slab in our DFT code, with a search for lower electronic states, 2 runs (64 to 69 atoms): 19 to 27 s each on 16 vCPUs (AMD EPYC).", "searches for saddles and their ends with a learned potential, and not DFT (69 atoms): 37 s on one shared H100.", "rev-vdW-DF2 force constants of an adsorbate by finite differences in our DFT code (69 atoms): 281 s on 16 vCPUs (AMD EPYC)."]}